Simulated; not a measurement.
{"material": "amorphous Ga₃₀As₂₁Se₄₉", "nominal_atomic_percent": {"As": 21.0, "Ga": 30.0, "Se": 49.0}, "how_its_cells_were_made": "A learned potential (a NEP) cooled 6 melts of about 100 atoms (starting temperature 1200 K) at 0.7 K/ps, under 0.3 GPa, and another, PET-MAD, annealed them. VASP, in r²SCAN+rVV10 without spin, then relaxed each glass's atoms and volume at 0 K. The melts were cooled under a load, which was chosen to bring six trial glasses near their measured densities. So fast a quench leaves more disorder than a real glass has, and the composition may really crystallise or unmix.", "cell": "Number 1 of 6. One cell's values scatter about the glass's.", "atoms_in_the_cell": {"As": 21, "Ga": 29, "Se": 48}, "structure": {"method": "A learned potential's quench, last relaxed in r²SCAN+rVV10 by our DFT code.", "cubic_cell_side_angstrom": 13.689, "positions_angstrom": {"As": [[13.29, 2.98, 3.88], [4.29, 1.78, 7.41], [4.82, 6.34, 12.62], [3.58, 6.16, 1.06], [4.52, 7.36, 7.1], [12.05, 3.15, 6.07], [1.53, 9.8, 5.89], [5.06, 4.32, 1.85], [7.26, 5.17, 1.01], [2.72, 10.67, 7.87], [0.06, 4.32, 7.43], [12.6, 11.71, 9.3], [12.11, 9.74, 10.68], [3.33, 6.89, 10.72], [13.07, 6.67, 6.86], [4.43, 4.03, 11.8], [1.3, 11.2, 9.87], [1.98, 3.78, 5.91], [2.25, 8.23, 7.64], [2.4, 4.63, 10.45], [0.48, 8.93, 9.86]], "Ga": [[1.49, 7.91, 11.85], [9.11, 7.41, 6.19], [6.61, 2.06, 9.6], [1.88, 13.11, 3.79], [10.14, 0.74, 9.59], [6.5, 11.38, 0.41], [9.14, 8.66, 2.12], [0.49, 0.95, 0.45], [9.09, 12.46, 3.3], [12.99, 1.74, 10.29], [12.37, 0.79, 3.44], [7.59, 5.58, 3.44], [7.0, 9.74, 8.22], [7.43, 6.51, 9.54], [5.44, 13.01, 3.91], [13.26, 1.2, 6.79], [6.94, 1.24, 1.39], [7.3, 12.3, 10.8], [12.08, 8.89, 4.29], [1.09, 4.57, 12.51], [12.42, 8.03, 0.57], [2.04, 9.05, 2.33], [10.52, 8.2, 9.47], [0.85, 11.16, 0.17], [9.86, 3.05, 2.84], [7.79, 13.29, 7.01], [3.71, 13.68, 0.75], [7.99, 9.01, 11.84], [3.86, 6.81, 4.79]], "Se": [[9.4, 9.4, 7.63], [13.25, 6.6, 12.45], [4.38, 1.26, 9.78], [11.18, 6.71, 5.07], [6.85, 1.93, 7.15], [5.41, 11.59, 12.02], [11.08, 2.9, 9.46], [3.6, 12.73, 5.34], [8.17, 0.89, 11.04], [5.31, 1.34, 13.37], [5.33, 4.93, 4.22], [10.33, 7.01, 0.96], [12.84, 9.92, 6.31], [1.89, 13.1, 12.82], [4.64, 11.75, 1.94], [9.25, 6.99, 11.17], [11.93, 4.04, 2.25], [3.87, 4.14, 7.42], [8.35, 12.87, 1.0], [12.23, 13.62, 1.25], [10.02, 0.83, 4.11], [10.08, 13.2, 7.56], [6.19, 8.54, 10.18], [6.51, 4.34, 10.51], [2.48, 9.38, 13.55], [1.95, 4.38, 0.98], [7.21, 9.04, 0.53], [0.93, 0.95, 8.69], [7.86, 5.74, 7.35], [10.6, 10.45, 2.89], [7.84, 7.94, 4.07], [7.41, 11.86, 4.97], [11.9, 13.29, 11.03], [5.62, 9.33, 6.36], [12.28, 10.35, 13.36], [0.87, 11.18, 2.61], [4.11, 8.71, 3.38], [6.36, 12.06, 8.56], [6.15, 1.52, 3.58], [2.23, 1.29, 2.27], [13.66, 7.76, 2.67], [13.27, 2.64, 12.56], [11.82, 6.31, 8.84], [9.19, 10.95, 11.28], [8.85, 4.07, 4.69], [1.73, 5.75, 4.59], [8.51, 3.05, 0.78], [13.52, 13.13, 5.15]]}}, "density": {"method": "The volume that VASP's r²SCAN+rVV10 gave after the learned potential's quench.", "known_error": "It was about 4% under the measured density in 32 chalcogenide glasses and films.", "g_per_cm3": 4.78}, "thermal_conductivity": {"method": "Calculated by the harmonic theory of Allen and Feldman, in r²SCAN+rVV10 without spin, by our plane-wave PAW DFT code. That relaxed the cell's atoms again at its volume, to 0.003 eV/Å, and found its force constants by perturbation theory, at 420 eV and Γ. They were interpolated to 4×4×4 wavevectors, with the long-ranged forces of the Born charges. A mode's diffusivity sums its couplings to the others by the heat flux, and we gave that sum's delta function a Gaussian's standard deviation of 0.52 meV, which is four spacings of the lower half of the modes. The modes have Bose–Einstein statistics, and the structure is frozen at every temperature. Anharmonicity, the long free paths of sound waves, any electrons' heat and a film's interfaces are left out.", "known_error": "It usually reads low, and it failed its check on changes. For about 35 chalcogenide glasses and films at room temperature, it gave a median of about 0.75 of the measured value, and 0.6 to 1.15 for eight in ten. Most bulk selenides read about 0.7, as did Ge₂Sb₂Te₅, the best-measured film, while one laboratory's films and two Te-rich glasses mostly read high. It followed the changes among bulk Ge–Ga–Se glasses, but among like tellurides it did worse than assuming none. Other temperatures are unchecked, and many such glasses soften or crystallise below 600 K.", "at_300_k_w_per_m_k": 0.215, "along_x_y_and_z_at_300_k_w_per_m_k": [0.218, 0.219, 0.207], "by_temperature_w_per_m_k": {"100 K": 0.184, "150 K": 0.201, "200 K": 0.209, "250 K": 0.213, "300 K": 0.215, "400 K": 0.217, "500 K": 0.218, "600 K": 0.219}}, "dielectric_response": {"method": "Perturbation theory in r²SCAN+rVV10 by our DFT code, on one shifted k-point, with the ions' part from the harmonic modes at Γ. One soft mode can dominate that part in a cell.", "known_error": "These weren't checked against measurements, and defect levels in a quenched cell's gap can inflate them. In 99 chalcogenide cells the electronic constant was a median 6% above that of a method in VASP, and the static one 9%. In this cell, the program warned that the k-points may be too few for this response.", "electronic_dielectric_constant": 8.97, "static_dielectric_constant": 15.8, "mean_born_charges_e": {"As": 0.43, "Ga": 2.59, "Se": -1.75}}, "run_times": ["r²SCAN+rVV10 relaxation, perturbation theory with a field and Allen–Feldman sums in our DFT code (98 atoms): 3,339 s on 16 vCPUs (AMD EPYC)."]}